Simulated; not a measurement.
{"formula": "Ca2Pd3Si2", "space_group": "C2/m", "property": "orbital make-up of the electronic states", "method": {"name": "r²SCAN, with Löwdin's projections of the states", "program": "our DFT code", "known_error": "In our tests on 61 crystals, our DFT code and VASP agreed within 0.05 eV on a centre and 1 point on a share nine times in ten, but another choice of orbitals often changes a share by 10 to 60% of itself, and typically moves a centre by 0.1 eV, or by 0.3 for an early metal's d and 0.7 for a metal's p."}, "notes": ["Our DFT code projects the states on free atoms' orbitals, made orthogonal by Löwdin's method, and our own script averages over energy, so counts and shares are approximate.", "A shell's centre is the mean energy of the middle 80% of its filled states, over all its element's atoms, and its marks are the means around their 10% and 90% points. Its count includes its share of the bonds, so a formally empty shell has one too.", "Energies are from the Fermi level, and states are counted down to −12 eV, or −17 for Si 3p. A shell may have gaps between its marks, so its centre is a mean and needn't be a level. Weight in a distant band can pull a mark far out, and the centre too.", "Densities of states are of both spins, and are converged to about 5%, except beside narrow peaks and in dips. Those at the Fermi level are averaged over about 0.1 eV, so beside a steep edge they take in its tail.", "The rest of the states lies in shells that aren't named, such as most elements' outer s, or in no orbital, as between the atoms. Most metals' empty p shells aren't projected on, so their neighbours' counts and shares take in part of that weight.", "The empty d shell of Ca is projected on for the shares, and not for the counts.", "The d shell of Ca is wide enough to take in part of the neighbours' states, so its weight at the Fermi level can be too high."], "values": {"filled_shells": {"Pd 4d": {"electrons_per_atom": 9.4, "centre_eV": -3.54, "lower_mark_eV": -5.2, "upper_mark_eV": -2.0}, "Si 3p": {"electrons_per_atom": 3.2, "centre_eV": -3.11, "lower_mark_eV": -5.6, "upper_mark_eV": -0.5}}, "states_at_the_fermi_level_per_eV_per_atom": 0.26, "mean_states_per_eV_per_atom_in_ranges_from_the_fermi_level": {"−1.5 to 0 eV": 0.44, "−0.3 to 0 eV": 0.33, "0 to 0.3 eV": 0.26, "0 to 1.5 eV": 0.43}, "shares_at_the_fermi_level_percent": {"Si 3p": 41, "Pd 4d": 26, "Ca 3d": 19, "the rest": 15}, "states_at_the_fermi_level_per_eV_per_atom_of_its_element": {"Ca 3d": 0.17, "Pd 4d": 0.16, "Si 3p": 0.37}}, "structure": {"cell": {"a": 10.783, "b": 3.857, "c": 7.06, "beta": 114.74}, "sites": [["Ca", "4i", 0.3704, 0, 0.2322], ["Pd", "2a", 0, 0, 0], ["Pd", "4i", 0.145, 0, 0.428], ["Si", "4i", 0.3529, 0, 0.7735]], "relaxed_in": "r²SCAN", "starting_structure": "a calculated one from the Alexandria database"}, "ground_state": {"method": "r²SCAN", "program": "our DFT code", "energy_above_hull_meV_per_atom": 66, "magnetic_order": "none"}, "notes_on_the_results": {"notes": ["Within 1.5 eV of the Fermi level the density of states, per eV and atom and averaged over about 0.1 eV, is highest (0.55) at +0.65 eV. Within 1.5 eV of the Fermi level it is lowest (0.25) at +0.05 eV."]}, "run_times": {"this_property": ["Our DFT code, r²SCAN single point with density of states, 2 runs (7 atoms, 600 k-points, 3,240-point k-mesh for the density of states): 30 to 34 s each on 16 vCPUs (AMD EPYC).", "Of these, the runs added for the analysis of the shells (methods run: r²SCAN) used 9.1 vCPU-minutes.", "Of these, the runs added for the analysis of the Fermi level (methods run: r²SCAN) used 8.0 vCPU-minutes.", "A calculation may also rest on runs that weren't added for it."]}}